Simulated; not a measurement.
{"formula": "Rb2TeS4", "space_group": "C2/m", "property": "spin–orbit splittings at the band edges", "method": {"name": "r²SCAN with spin–orbit coupling", "program": "dft", "known_error": "In our tests on 11 semiconductors with no atom heavier than tellurium, r²SCAN's split-off energies were typically 5% under the measured ones (in Carrier and Wei, arXiv:cond-mat/0403409), while its gaps are usually too narrow, and its spin splittings have had only one test against measurement (Sakano et al., arXiv:1205.3005)."}, "notes": ["The bands, and so the gap, were made self-consistent with spin–orbit coupling, with no atom moved.", "The crystal has an inversion, which with time reversal keeps every level twofold, so no band's spins are split.", "Coordinates of k are in the reciprocal axes of the conventional cell.", "The remaining notes are on the crystal's structure and ground state.", "The gap in r²SCAN+rVV10 is typically 20 to 30% too narrow, by our tests."], "values": {"r²SCAN_gap_without_the_coupling_eV": 1.8, "r²SCAN_gap_with_the_coupling_eV": 1.77, "valence_top_at": "near k = (0.62, 0.46, −0.31)", "conduction_bottom_at": "zone-boundary point k = (1, 0, −0.5)", "valence_spin_splitting_meV": 0, "valence_spin_splitting_coefficient_α_eV_Å": 0, "conduction_spin_splitting_meV": 0, "conduction_spin_splitting_coefficient_α_eV_Å": 0}, "structure": {"cell": {"a": 10.8, "b": 8.146, "c": 4.997, "beta": 113.5}, "sites": [["Rb", "4i", 0.3228, 0, 0.6883], ["Te", "2a", 0, 0, 0], ["S", "8j", 0.0732, 0.2376, 0.7118]], "relaxed_in": "r²SCAN+rVV10", "starting_structure": "a calculated one, made by putting other elements into a structure from the Materials Project or the Crystallography Open Database and relaxing it with the learned potential PET-OMat"}, "ground_state": {"method": "r²SCAN+rVV10", "program": "dft", "energy_above_hull_meV_per_atom": 0, "magnetic_order": "none"}, "notes_on_the_results": {"notes": ["Without the coupling, neither edge is a threefold level that lies clear of the other bands, so no split-off energy is given."]}, "run_times": {"this_property": ["r²SCAN single point, 2 runs (7 atoms): 6 s (45 k-points) and 8 s (196 k-points) on 4 vCPUs.", "r²SCAN single point with band energies, 3 runs (7 atoms, 45 k-points): from 7 s (bands at 50 k-points) to 9 s (bands at 106 k-points) on 4 vCPUs (AMD EPYC), summing to 24 s.", "r²SCAN+SOC single point with band energies (7 atoms, 45 k-points, with a search for the band edges over many further k-points): 4 s on 16 vCPUs (AMD EPYC).", "Together these used 3.6 vCPU-minutes."]}}